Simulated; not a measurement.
{"film": "amorphous In–Zn oxide (In:Zn = 2:1)", "defect": "one H in an oxygen vacancy", "method": "Plane-wave PAW DFT in VASP 6.6.1, with the potentials In_d, Ga_d_GW, Zn, O and H, at 450 eV, in a periodic amorphous cell of about 72 metal atoms, made self-consistent at the one k-point (¼, ¼, ¼). Each run begins with a rough one in PBEsol, which in a charged cell gives a BRMIX warning, as it starts from neutral atoms. Every run is a single point at a structure that r²SCAN relaxed in our DFT code, in a cell that a learned potential had quenched. A defect's structure is a minimum from a search about one site. It needn't be the lowest there, nor its charge the stable one. The cell has one defect for about 100 O, and a uniform background cancels any charge. Its O are matched to the perfect film's by the least movement, which also names any vacant site, and a distance from the defect is from the nearest of that site and its H. r²SCAN and LAK are meta-GGAs, and HSE06 is a screened hybrid. A quadrupole coupling, as NMR sees it, is C_Q = eQV_zz/h, where V_zz is the largest principal value in size of the electric field gradient at the nucleus, with the atoms at rest and no spin. η is that tensor's asymmetry, from 0 to 1, and near 1 the sign of C_Q means little. Q is 2.85783 for ²H, −25.58 for ¹⁷O, 772 for ¹¹⁵In, 107 for ⁷¹Ga and 122 for ⁶⁷Zn, in mb (Pyykkö, Mol. Phys. 116, 1328, 2018), the last good to 8%. The cores are frozen, so their polarisation is left out. The atoms described are any H, any hydroxyl's O, the nearest metal to any H on metal and, where electrons are trapped, the nearby metal or pair of metals whose spheres gain most s electrons in r²SCAN. Beside an H, those must also match the metals that hold the electrons in our DFT code. If that leaves no O or no metal, the most changed one is added, which is that within 4 Å whose 1s level the defect moves most, up or down. In, Ga and Zn count as bonded to O within 2.65, 2.35 and 2.5 Å, and to H within 2.45, 2.2 and 2.25, and H to O within 1.3.", "film's_making": "The film is modelled by 8 cubic, periodic and stoichiometric cells of 168 atoms, with no surface and no hydrogen of their own. A learned potential cooled each from a melt, at 30 K/ps from 1,900 to 700 K, at no pressure. Most compositions were cooled more slowly, but those like this one then tend to crystallise. r²SCAN relaxed the cells to zero pressure, though a cube keeps a shear stress of about 1 GPa, and aged them: it put a vacancy (neutral, and +2) or a proton at each O, or a hydride beside each metal atom, relaxed, undid that and relaxed again, and kept any form that was over 0.04 eV lower with no O–O or metal–metal bond. A wider search can still find lower ones. A sputtered or ALD film isn't made so, and its structure may differ.", "known_errors": "Against PySCF's r²SCAN with all electrons in 11 small molecules, the gradients at In, Ga and Zn were on average 10 to 12% too small with the usual potentials, and 2 to 4% with semicore ones, which free the next s and p shells. With either they were about 4% too small at O, and 3% too large at H. In four cells of amorphous InGaZnO₄, semicore potentials raised In's by 10%, Ga's by 9% and Zn's by 4%. No value here is corrected for that. In five defects' cells with the usual potentials, a cutoff of 600 eV or four k-points moved an element's in r²SCAN by under 1% on average. No larger cell was tried, and no second code has repeated a film.", "lab_check": "Against seven measured couplings of Zn, Ga and O in crystalline oxides and hydroxides, r²SCAN's median miss was 20%, which misses our bar of 15%, LAK's 20% and HSE06's 18%. r²SCAN's were 20 to 26% too small at three Ga, 43% at the one Zn, and up to 17% too large at three O. With semicore potentials, which we tried afterwards, its median miss was 18%. We found none at In or H, or in a film.", "series": "Quadrupole couplings: single H atoms in oxygen vacancies in amorphous In–Zn oxide (In:Zn = 2:1)", "cell": {"name": "cell 4, site 82", "atoms_with_no_defect": "In48 Zn24 O96", "side_Å": 13.02, "film's_density_g/cm³": 6.48}, "charge": "+1", "hydrogen_is": "H on metal", "metals_about_the_vacant_site_in_the_perfect_film": "In2Zn2", "atoms_within_4_Å_of_the_defect_or_described_below,_by_their_numbers_in_this_cell,_xyz_in_Å": "the vacant site: -0.43 -0.02 0.40; H 167: 0.00 0.00 0.00; In 31: 1.77 -0.50 0.25; Zn 56: -0.81 1.73 -0.97; Zn 59: -0.18 1.29 2.16; In 12: -2.27 -1.17 1.78; O 133: -0.10 2.53 0.67; O 139: -2.13 0.86 2.30; O 98: 1.48 -0.16 2.44; O 129: -1.68 -2.53 0.34; O 125: -2.00 0.26 -2.06; O 74: 1.21 -2.70 -0.11; O 150: 0.71 1.72 -2.34; In 18: -1.96 -1.73 -1.55; O 157: 2.75 1.48 -0.25; O 120: 2.69 -0.79 -1.68; O 161: -0.82 -2.11 3.15; Zn 53: 1.79 3.03 0.42; O 121: -3.99 -0.97 0.49; O 82: -0.41 -2.67 -2.62; In 28: 1.75 -2.68 -2.22; In 20: -0.69 1.11 -3.70; In 9: 2.83 1.33 -2.44", "nuclei": [{"nucleus": "²H of atom 167", "is": "an H on metal", "neighbours_(and_how_many_O_each_metal_has)": "In at 1.86 Å (5 O), Zn at 2.14 Å (4 O); nearest O at 2.62 and 2.85 Å", "C_Q_MHz": {"r²SCAN": 0.04, "LAK": 0.042, "HSE06": 0.041}, "η": {"r²SCAN": 0.06, "LAK": 0.06, "HSE06": 0.07}}, {"nucleus": "¹⁷O of atom 133", "is": "the most changed O within 4 Å", "neighbours_(and_how_many_O_each_metal_has)": "Zn at 1.94 Å (4 O), Zn at 1.95 Å (4 O), Zn at 1.96 Å (4 O), Zn at 1.97 Å (4 O)", "from_the_defect_Å": 2.59, "in_the_perfect_film": "Zn at 1.91 Å (4 O), Zn at 1.94 Å (4 O), Zn at 1.96 Å (4 O), Zn at 1.99 Å (5 O)", "moved_from_there_Å": 0.2, "in_the_perfect_film_in_r²SCAN": {"C_Q_MHz": -1.09, "η": 0.57}, "C_Q_MHz": {"r²SCAN": 0.64, "LAK": 0.66, "HSE06": 0.61}, "η": {"r²SCAN": 0.76, "LAK": 0.69, "HSE06": 0.76}}, {"nucleus": "¹¹⁵In of atom 31", "is": "the nearest metal to an H on metal", "neighbours": "O at 2.16, 2.23, 2.24, 2.27 and 2.29 Å; H at 1.86 Å; nearest metal Zn at 3.16 Å", "from_the_defect_Å": 1.86, "in_the_perfect_film": "O at 2.17, 2.17, 2.19, 2.26, 2.29 and 2.33 Å; nearest metal Zn at 3.21 Å", "moved_from_there_Å": 0.13, "in_the_perfect_film_in_r²SCAN": {"C_Q_MHz": -150, "η": 0.26}, "C_Q_MHz": {"r²SCAN": -171, "LAK": -169, "HSE06": -178}, "η": {"r²SCAN": 0.82, "LAK": 0.82, "HSE06": 0.82}}], "other_atoms_within_4_Å": {"columns": "the atom (and its neighbours), its distance from the defect in Å, C_Q in MHz in the perfect film in r²SCAN, the same here in r²SCAN, LAK and HSE06, and η here in r²SCAN", "rows": ["Zn 56 (4 O and 1 H, was 5 O) 2.14 14.2 18.4 18.9 18.8 0.58", "Zn 59 (4 O) 2.20 21.2 25.1 25.6 25.5 0.76", "In 12 (5 O, was 6 O) 2.58 -187 250 248 264 0.91", "O 139 (In2Zn2) 2.70 -2.39 -2.90 -2.77 -3.03 0.08", "O 98 (In3Zn2, was In3Zn) 2.79 3.07 -1.36 -1.27 -1.49 0.63", "O 129 (In3) 2.80 4.46 5.57 5.12 5.84 0.17", "O 125 (In3Zn) 2.88 3.64 -3.68 -3.46 -3.90 0.70", "O 74 (In4) 2.96 1.58 -1.73 1.66 -1.85 0.97", "O 150 (In2Zn) 2.99 5.02 5.25 4.80 5.52 0.78", "In 18 (4 O) 3.01 -287 -210 -208 -223 0.62", "O 157 (In2Zn2) 3.14 1.53 1.45 1.48 1.43 0.68", "O 120 (In4) 3.27 -1.46 -1.56 -1.55 -1.59 0.51", "O 161 (In4) 3.48 -1.93 -1.97 -1.80 -2.14 0.52", "Zn 53 (4 O) 3.55 11.0 8.0 8.2 8.2 0.63", "O 121 (In2Zn) 3.69 4.03 4.66 4.33 4.90 0.35", "O 82 (In3Zn) 3.76 -3.28 -3.56 -3.34 -3.75 0.72", "In 28 (6 O) 3.89 134 162 159 172 0.69", "In 20 (5 O) 3.92 -235 -263 -259 -281 0.89", "In 9 (6 O, was 5 O) 3.96 247 208 206 223 0.72"]}, "run_times": ["r²SCAN ground state, with core levels and field gradients, in VASP, 2 runs (168 atoms): 707 to 838 s each on 16 vCPUs (AMD EPYC).", "LAK ground state, with core levels and field gradients, in VASP (168 atoms): 858 s on 16 vCPUs (AMD EPYC).", "HSE06 ground state, with core levels and field gradients, in VASP (168 atoms): 2,991 s on 16 vCPUs (AMD EPYC)."]}